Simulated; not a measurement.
{"material": "YC2", "space_group": "I4/mmm (139)", "method": "Plane-wave PAW DFT in our DFT code, on a perfect, fully ordered crystal, which may really be disordered, or stable only at another pressure or temperature. The main method, r²SCAN, relaxed it at 0 K within its space group, and searched its primitive cell for a lower electronic or magnetic state. Its Fermi surface is in r²SCAN, PBEsol, LAK (the meta-GGA of Lebeda, Aschebrock and Kümmel), HSE06 and r²SCAN with spin–orbit coupling, all from that structure and any moments, with no further search. Spin–orbit coupling is left out unless it's named. The interpolated bands were cut into sheets at a row of energies, for a thermal mean at 295 K, and Chambers's formula was summed over the electrons' semiclassical orbits on them, without magnetic breakdown. Except in any section on phonons, the scattering isn't calculated. Every state is assumed to have either the same mean free path λ or the same relaxation time, whose size then cancels from the weak-field Hall coefficient. In r²SCAN, PBEsol, LAK, HSE06 and r²SCAN with spin–orbit coupling the sheets are the program's coarser ones, since the run with the usual ones failed. The Hall tensors for assumed scattering in r²SCAN, PBEsol, LAK, HSE06 and r²SCAN with spin–orbit coupling, at 295 K, and any bands' parts of them, come instead from further runs, in which our own code summed the weak-field limit of Chambers's formula over the sheets' triangles, with no orbits. Those sheets were cut at the usual accuracy, though in r²SCAN with spin–orbit coupling without the program's optional refinement.", "definitions": "The Hall tensor R is that of E = (R B) × J, and is negative for electrons. Its mean is a third of its trace. The Hall density is 1/|eR|, from that mean, and counts the carriers only for a single round pocket. ρλ is the resistivity times an equal path, and its mean is that of the mean conductivity. The Hall mobility is the size of the mean R over the mean resistivity, so in an anisotropic metal it mixes directions. It's left out where the anisotropy is extreme, or puts it above the mobility for every choice of axes. The ballistic conductance is per area of the named plane. x lies along a, y in the plane of a and b, and z at right angles to both.", "tests": "Our tests, as shares of a Hall tensor's largest component (or of 0.5e-10 m³/C, if that is more), for assumed scattering: in the main method, finer meshes and sheets moved about 4,000 metals' tensors at 0 K by a median 0.3%, about one in 100 by over 10%, and the worst by 56%. Our own sum over the triangles stands in for the orbits where the usual sheets failed, where ρλ differs over tenfold between directions, or where the tensors at 0 and 295 K lie very far apart. In PBEsol, VASP with BoltzTraP2 repeated 131 cells of up to 8 atoms within a median 2.5% for equal paths and 5% for equal times, though a tenth were over about 20% off, and the worst 73%. The finer settings moved the mean transverse magnetoresistance at 100 T nm by a median 0.3% of itself and up to 20%, where it's over 0.001%. HSE06's k-mesh is twice as coarse as the others', and neither it nor the phonons' meshes were tested.", "lab_check": "Our Hall coefficients missed their lab check, which was fixed beforehand for equal paths. In 15 nonmagnetic compounds at room temperature, two of them silicides and none an aluminide, the main method's differed from the measured ones by a median 59%, with one sign wrong, and 5 of 14 elements' signs were wrong too. For equal times the compounds' differed by 57%, with no sign wrong. With the phonons' own scattering they differed by 39%, with no sign wrong, in the 14 that gave a value. Most of the measurements are of films or were read off figures, and three doubtful ones were left out. Other studies of three of our worst misses, which we looked for only afterwards, differ from those used by up to tenfold and lie nearer to ours, so these figures may overstate our errors up to twofold.", "series": ["The C–Y system: Hall coefficients", "Crystals in I4/mmm with 1 Y and 2 X in the primitive cell: Hall coefficients"], "with_the_phonons'_scattering": {"method": "The linearised Boltzmann equation was solved at 295 K, at each functional's own 0 K lattice and without spin–orbit coupling, with harmonic phonons and their couplings from density-functional perturbation theory. It leaves out thermal expansion, anharmonicity, defects and all other scattering. The mean free path is ρλ over the resistivity, averaged over three axes.", "by_method": {"r²SCAN": {"Hall_coefficient_1e-10_m3_C": {"field along a": -2.4, "field along c": -2.2, "mean": -2.34}, "resistivity_uohm_cm": {"along a": 18.1, "along c": 9.74, "mean": 14.1}, "mean_free_path_nm": 7.41, "Hall_mobility_cm2_V_s": 17.0, "cell_lengths_A": [3.676, 3.676, 6.184]}, "PBEsol": {"Hall_coefficient_1e-10_m3_C": {"field along a": -2.27, "field along c": -2.01, "mean": -2.18}, "resistivity_uohm_cm": {"along a": 15.3, "along c": 9.07, "mean": 12.5}, "mean_free_path_nm": 8.04, "Hall_mobility_cm2_V_s": 18.0, "cell_lengths_A": [3.624, 3.624, 6.15]}, "RPBE": {"Hall_coefficient_1e-10_m3_C": {"field along a": -2.41, "field along c": -2.35, "mean": -2.39}, "resistivity_uohm_cm": {"along a": 21.7, "along c": 11.6, "mean": 16.8}, "mean_free_path_nm": 6.25, "Hall_mobility_cm2_V_s": 14.0, "cell_lengths_A": [3.717, 3.717, 6.223]}}, "the_resistivity's_lab_check": "This method missed its lab check. At room temperature the main method differed from the measured phonon-limited resistivities of 10 compounds by a factor of 1.6 on average (7 too low). Studies of one compound can differ by 70%. It differed from 16 less certain values, most of which include defects' resistance, by a factor of 1.9 on average (15 too low)."}, "Hall_coefficient_at_295_K_for_assumed_scattering_1e-10_m3_C": {"r²SCAN": {"equal_mean_free_paths": {"field along a": -2.38, "field along c": -2.02, "mean": -2.26}, "equal_relaxation_times": {"field along a": -2.46, "field along c": -1.49, "mean": -2.14}}, "PBEsol": {"equal_mean_free_paths": {"field along a": -2.35, "field along c": -2.06, "mean": -2.25}, "equal_relaxation_times": {"field along a": -2.42, "field along c": -1.6, "mean": -2.15}}, "LAK": {"equal_mean_free_paths": {"field along a": -2.38, "field along c": -2.02, "mean": -2.26}, "equal_relaxation_times": {"field along a": -2.48, "field along c": -1.46, "mean": -2.13}}, "HSE06": {"equal_mean_free_paths": {"field along a": -2.37, "field along c": -2.03, "mean": -2.26}, "equal_relaxation_times": {"field along a": -2.48, "field along c": -1.52, "mean": -2.16}}, "r²SCAN with spin–orbit coupling": {"equal_mean_free_paths": {"field along a": -2.37, "field along c": -2.02, "mean": -2.25}, "equal_relaxation_times": {"field along a": -2.46, "field along c": -1.49, "mean": -2.13}}}, "its_mean_for_equal_paths": {"sign": "All 5 methods with a value have it negative, though they share that assumption.", "range_across_methods_1e-10_m3_C": 0.01, "as_percent_of_their_mean_size": 0.44}, "from_that_mean": {"r²SCAN": {"sign": "as of electrons", "Hall_density_1e22_per_cm3": 2.77, "Hall_density_per_atom": 0.385, "Hall_mobility_for_each_nm_of_path_cm2_V_s": 2.12}, "PBEsol": {"sign": "as of electrons", "Hall_density_1e22_per_cm3": 2.78, "Hall_density_per_atom": 0.387, "Hall_mobility_for_each_nm_of_path_cm2_V_s": 2.16}, "LAK": {"sign": "as of electrons", "Hall_density_1e22_per_cm3": 2.77, "Hall_density_per_atom": 0.385, "Hall_mobility_for_each_nm_of_path_cm2_V_s": 2.11}, "HSE06": {"sign": "as of electrons", "Hall_density_1e22_per_cm3": 2.76, "Hall_density_per_atom": 0.385, "Hall_mobility_for_each_nm_of_path_cm2_V_s": 2.11}, "r²SCAN with spin–orbit coupling": {"sign": "as of electrons", "Hall_density_1e22_per_cm3": 2.77, "Hall_density_per_atom": 0.386, "Hall_mobility_for_each_nm_of_path_cm2_V_s": 2.12}}, "by_band_in_r²SCAN_for_equal_paths": {"about": "The bands near the Fermi level, upwards in energy, but for those with next to no part. Two that a screw axis sticks together on a face of the zone count as one.", "bands": [{"percent_of_the_conductivity": 86.8, "part_of_the_mean_Hall_coefficient_1e-10_m3_C": -1.29}, {"percent_of_the_conductivity": 13.2, "part_of_the_mean_Hall_coefficient_1e-10_m3_C": -0.965}]}, "magnetoresistance": {"about": "The rise of the resistivity in a field, in % and to no finer than 0.001, for equal paths. It depends only on the field times the path. A mean is over fields and currents along x, y and z. These values have no lab check.", "transverse_mean": {"r²SCAN": {"100 T nm": 0.89, "1000 T nm": 15.0}, "PBEsol": {"100 T nm": 0.9, "1000 T nm": 14.0}, "LAK": {"100 T nm": 0.87, "1000 T nm": 15.0}, "HSE06": {"100 T nm": 0.9, "1000 T nm": 15.0}, "r²SCAN with spin–orbit coupling": {"100 T nm": 0.88, "1000 T nm": 15.0}}, "longitudinal_mean": {"r²SCAN": {"100 T nm": 0.16, "1000 T nm": 3.5}, "PBEsol": {"100 T nm": 0.17, "1000 T nm": 3.4}, "LAK": {"100 T nm": 0.15, "1000 T nm": 3.5}, "HSE06": {"100 T nm": 0.16, "1000 T nm": 3.5}, "r²SCAN with spin–orbit coupling": {"100 T nm": 0.15, "1000 T nm": 3.5}}, "in_r²SCAN_at_100_T_nm": {"field along x": {"current along x": 0.12, "current along y": 0.55, "current along z": 1.6}, "field along y": {"current along x": 0.55, "current along y": 0.12, "current along z": 1.6}, "field along z": {"current along x": 0.5, "current along y": 0.5, "current along z": 0.23}}}, "Fermi_surface": {"r²SCAN": {"rho_lambda_1e-16_ohm_m2": {"along a": 12.6, "along c": 8.12, "mean": 10.6}, "mean_speed_1e5_m_s": 10.5, "ballistic_conductance_1e15_S_m2": {"(001)": 0.825, "(100)": 0.658, "(110)": 0.606, "(101)": 0.71, "(111)": 0.648}}, "PBEsol": {"rho_lambda_1e-16_ohm_m2": {"along a": 12.0, "along c": 8.25, "mean": 10.4}, "mean_speed_1e5_m_s": 10.1, "ballistic_conductance_1e15_S_m2": {"(001)": 0.823, "(100)": 0.682, "(110)": 0.632, "(101)": 0.727, "(111)": 0.669}}, "LAK": {"rho_lambda_1e-16_ohm_m2": {"along a": 12.7, "along c": 8.1, "mean": 10.7}, "mean_speed_1e5_m_s": 10.5, "ballistic_conductance_1e15_S_m2": {"(001)": 0.825, "(100)": 0.653, "(110)": 0.601, "(101)": 0.706, "(111)": 0.644}}, "HSE06": {"rho_lambda_1e-16_ohm_m2": {"along a": 12.7, "along c": 8.16, "mean": 10.7}, "mean_speed_1e5_m_s": 11.7, "ballistic_conductance_1e15_S_m2": {"(001)": 0.82, "(100)": 0.65, "(110)": 0.601, "(101)": 0.703, "(111)": 0.642}}, "r²SCAN with spin–orbit coupling": {"rho_lambda_1e-16_ohm_m2": {"along a": 12.6, "along c": 8.14, "mean": 10.6}, "mean_speed_1e5_m_s": 10.5, "ballistic_conductance_1e15_S_m2": {"(001)": 0.824, "(100)": 0.658, "(110)": 0.606, "(101)": 0.709, "(111)": 0.648}}}, "at_0_K": {"Hall_coefficient_1e-10_m3_C": {"r²SCAN": {"equal_mean_free_paths": {"field along a": -2.45, "field along c": -2.03, "mean": -2.31}, "equal_relaxation_times": {"field along a": -2.49, "field along c": -1.49, "mean": -2.16}}}, "largest_change_of_a_component_with_finer_meshes_and_sheets_in_r²SCAN": {"equal_mean_free_paths": {"1e-10_m3_C": 0.054, "percent_of_the_largest_component": 2.2}, "equal_relaxation_times": {"1e-10_m3_C": 0.018, "percent_of_the_largest_component": 0.7}}}, "second_code": {"method": "VASP 6.6.1's PBEsol bands on the same structure, interpolated by BoltzTraP2 and summed at 295 K by our own code. That interpolation converges slowly where bands cross, so its values on a coarser mesh are given too.", "Hall_coefficient_1e-10_m3_C_from_10075_distinct_k_points": {"equal_mean_free_paths": {"field along a": -2.29, "field along c": -2.07, "mean": -2.21}, "equal_relaxation_times": {"field along a": -2.37, "field along c": -1.6, "mean": -2.12}}, "Hall_coefficient_1e-10_m3_C_from_4370_distinct_k_points": {"equal_mean_free_paths": {"field along a": -2.27, "field along c": -2.07, "mean": -2.21}, "equal_relaxation_times": {"field along a": -2.42, "field along c": -1.6, "mean": -2.15}}, "largest_difference_from_dft's_PBEsol_as_percent_of_its_largest_component": {"equal_mean_free_paths": 2.5, "equal_relaxation_times": 2.0}}, "copper_calculated_likewise": {"Hall_coefficient_at_295_K_1e-10_m3_C": {"with_the_phonons'_scattering": {"r²SCAN": -0.399, "PBEsol": -0.389, "RPBE": -0.477}, "equal_mean_free_paths": {"r²SCAN": -0.357, "PBEsol": -0.358, "LAK": -0.35, "HSE06": -0.375}, "equal_relaxation_times": {"r²SCAN": -0.452, "PBEsol": -0.453, "LAK": -0.444, "HSE06": -0.472}}, "transverse_magnetoresistance_at_100_T_nm_percent": {"r²SCAN": 0.027, "PBEsol": 0.027, "LAK": 0.027, "HSE06": 0.028}}, "structure_in_r²SCAN": {"conventional_cell": {"lengths_A": [3.6763, 3.6763, 6.1843], "angles_deg": [90.0, 90.0, 90.0]}, "primitive_vectors_A": [[-1.8381, 1.8381, 3.0921], [1.8381, -1.8381, 3.0921], [1.8381, 1.8381, -3.0921]], "fractional_sites": [["Y", 0.0, 0.0, 0.0], ["C", 0.3955, 0.3955, 0.0], ["C", 0.6045, 0.6045, 0.0]]}, "run_times": ["r²SCAN relaxation of the crystal, with a search for lower electronic states, in our DFT code (3 atoms): 170 s on 32 vCPUs (AMD EPYC 9755).", "r²SCAN Fermi sheets at 295 K, with their orbits in a magnetic field, in our DFT code, in which at least one calculation stopped for want of memory: 18 s on 16 vCPUs (AMD EPYC 9755).", "r²SCAN Fermi sheets at 295 K, with their orbits in a magnetic field, in our DFT code (3 atoms): 125 s on 16 vCPUs (AMD EPYC 9755).", "r²SCAN Fermi sheets at 0 K, with their orbits in a magnetic field, in our DFT code, 2 runs (3 atoms): 33 to 40 s each on 16 vCPUs (AMD EPYC 9R45, Intel Xeon).", "PBEsol Fermi sheets at 295 K, with their orbits in a magnetic field, in our DFT code, in which at least one calculation stopped for want of memory: 42 s on 16 vCPUs (Intel Xeon).", "PBEsol Fermi sheets at 295 K, with their orbits in a magnetic field, in our DFT code (3 atoms): 141 s on 16 vCPUs (Intel Xeon).", "LAK Fermi sheets at 295 K, with their orbits in a magnetic field, in our DFT code, in which at least one calculation stopped for want of memory: 25 s on 16 vCPUs (AMD EPYC 9755).", "LAK Fermi sheets at 295 K, with their orbits in a magnetic field, in our DFT code (3 atoms): 102 s on 16 vCPUs (Intel Xeon).", "HSE06 Fermi sheets at 295 K, with their orbits in a magnetic field, in our DFT code, in which at least one calculation stopped for want of memory: 28 s on 16 vCPUs (AMD EPYC).", "HSE06 Fermi sheets at 295 K, with their orbits in a magnetic field, in our DFT code (3 atoms): 100 s on 16 vCPUs (Intel Xeon).", "r²SCAN with spin–orbit coupling Fermi sheets at 295 K, with their orbits in a magnetic field, in our DFT code, in which at least one calculation stopped for want of memory: 41 s on 16 vCPUs (AMD EPYC).", "r²SCAN with spin–orbit coupling Fermi sheets at 295 K, with their orbits in a magnetic field, in our DFT code (3 atoms): 102 s on 16 vCPUs (Intel Xeon).", "r²SCAN phonons and their Hall coefficient, in our DFT code (3 atoms): 535 s on 32 vCPUs (AMD EPYC).", "PBEsol relaxation of the crystal, with a search for lower electronic states, in our DFT code (3 atoms): 194 s on 32 vCPUs (Intel Xeon).", "PBEsol phonons and their Hall coefficient, in our DFT code (3 atoms): 324 s on 32 vCPUs (AMD EPYC).", "RPBE relaxation of the crystal, with a search for lower electronic states, in our DFT code (3 atoms): 100 s on 32 vCPUs (AMD EPYC 9755).", "RPBE phonons and their Hall coefficient, in our DFT code (3 atoms): 374 s on 32 vCPUs (Intel Xeon).", "r²SCAN Fermi sheets at 295 K, for the sum over their triangles, in our DFT code, 2 runs (3 atoms): 32 to 157 s each on 16 vCPUs (Intel Xeon).", "PBEsol Fermi sheets at 295 K, for the sum over their triangles, in our DFT code, 2 runs (3 atoms): 20 to 718 s each on 16 vCPUs (Intel Xeon).", "LAK Fermi sheets at 295 K, for the sum over their triangles, in our DFT code, 2 runs (3 atoms): 22 to 189 s each on 16 vCPUs (Intel Xeon).", "HSE06 Fermi sheets at 295 K, for the sum over their triangles, in our DFT code, 2 runs (3 atoms): 38 to 150 s each on 16 vCPUs (AMD EPYC, Intel Xeon).", "r²SCAN with spin–orbit coupling Fermi sheets at 295 K, for the sum over their triangles, in our DFT code (3 atoms): 28 s on 16 vCPUs (AMD EPYC)."]}